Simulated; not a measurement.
{"material": "amorphous TiO₂ on GaN", "family": "amorphous insulators on GaN and silicon carbide", "design": {"channel": "GaN", "host": "Ti", "guest": null, "share": 0.4, "nitrogen": 0}, "what": "one cell of amorphous TiO₂", "formula": "Ti35O70", "method": "Quenched from the melt with the learned potential PET-MAD, which also gave the vibrations, and relaxed with its cell in r²SCAN (our DFT code). The gap with vibrations is from one snapshot, so its difference from the gap at rest is noisy. A gap is at Γ. It passes over one filled level for every 20 anions, and up to as many empty ones that are spread over fewer than ten atoms. The number of empty levels that are passed over is 0 in r²SCAN, 0 in HSE06, and in dielectric-dependent PBE0 0 at rest and 2 in the snapshot. So those four gaps may not all end on the same level. With no empty level passed over in each, and the same filled ones, the gaps would be 3.31, 4.49, 5.00 and 4.63 eV. Our DFT code is version 0.2.0, and VASP is version 6.6.1, in our patched build r10. PET-MAD gives forces in two ways, as the gradient of its energy and by a quicker direct prediction, which needn't agree with it. This cell was quenched with the gradient, and the glasses in the method's own check against measurements with the direct forces. The optical permittivity is from r²SCAN in VASP.", "check_against_measurements": {"summary": "Barriers for holes were compared with 18 photoemission values from three groups, mostly of simple oxides on GaN. A change of insulator within one group's values was 0.63 eV off, against 1.03 eV for predicting no change, but among the metal oxides alone it was hardly better than predicting no change. Barriers for electrons failed the same check (1.6 eV off, no better than no change), and oxynitrides, the interface's own dipole and the other properties are unchecked.", "properties": {"barrier for holes": {"bar": "missed, with an error in a change of 0.63 eV, where 0.5 was allowed and predicting no change gives 1.03", "least_change_taken_as_resolved": "0.65 eV"}}, "failed": {"barrier for electrons": "an error in a change of 1.63 eV, against a bar of 0.50 and 1.60 for predicting no change"}}, "known_limit": "Against 12 measured cases on GaN and SiC, ten of this method's conduction edges were within about 0.8 eV, as often high as low. MgO's was about 3 eV too low, and that of an oxide of Al and Ti 1.5 eV too high. So a change in the barrier for electrons between insulators was no better than predicting none.", "caveats": ["By our own rule, a cell is partly crystallised if its cations' strongest Bragg peak is over half a perfect crystal's. Glassy ones have 0.15 to 0.4 of it, and some lie between.", "The hybrid's gaps of these glasses can miss those of real films by about 2 eV either way. Silica's is 9.9 eV against a measured 8.9 (Afanas'ev and Stesmans, 2000), and MgO's barriers on GaN are 2.3 eV for holes and 0.1 for electrons, against a measured 1.2 and 2.8 (Supardan and colleagues, 2019)."], "quench_ps": 14.1, "partly_crystallised": false, "density_g_cm3": 3.235, "optical_permittivity_zz": 4.469, "gap_ev": {"r2scan": 3.305, "hse06": 4.487, "dielectric_dependent_pbe0": 5.003, "dielectric_dependent_pbe0_with_vibrations": 4.861}, "cations": {"Ti": {"anions_around": 5.114, "median_bond_angstrom": 1.889}}, "largest_force_left_ev_angstrom": 0.032, "structure_from_learned_potential": {"lattice_angstrom": [[11.308, 0.0, 0.0], [0.0, 11.308, 0.0], [0.0, 0.0, 11.308]], "sites_fractional": [["Ti", 0.4724, 0.014, 0.1657], ["O", 0.2013, 0.1387, 0.852], ["Ti", 0.1652, 0.3643, 0.4379], ["Ti", 0.1678, 0.7517, 0.1785], ["Ti", 0.9313, 0.6516, 0.1504], ["O", 0.9322, 0.0763, 0.1599], ["O", 0.6862, 0.4721, 0.264], ["Ti", 0.4403, 0.3713, 0.4681], ["Ti", 0.242, 0.5727, 0.5966], ["O", 0.5452, 0.5411, 0.7165], ["Ti", 0.332, 0.5139, 0.1117], ["O", 0.103, 0.3545, 0.2884], ["O", 0.5635, 0.9504, 0.2808], ["O", 0.2828, 0.9547, 0.4912], ["O", 0.0239, 0.7493, 0.0619], ["O", 0.298, 0.6462, 0.2096], ["O", 0.4254, 0.7521, 0.8554], ["Ti", 0.4267, 0.9624, 0.421], ["O", 0.1342, 0.5275, 0.4536], ["O", 0.7664, 0.9126, 0.6274], ["O", 0.888, 0.5667, 0.4042], ["Ti", 0.0642, 0.3929, 0.1391], ["O", 0.2991, 0.4209, 0.5461], ["Ti", 0.1916, 0.5205, 0.8828], ["Ti", 0.0831, 0.2362, 0.8886], ["O", 0.8414, 0.7507, 0.2409], ["Ti", 0.8221, 0.085, 0.2751], ["O", 0.4383, 0.9966, 0.7314], ["O", 0.0514, 0.2549, 0.0498], ["O", 0.7829, 0.0969, 0.9182], ["O", 0.0194, 0.0085, 0.9734], ["O", 0.0256, 0.8282, 0.8044], ["O", 0.06, 0.6574, 0.2623], ["O", 0.3405, 0.3726, 0.1725], ["Ti", 0.8517, 0.9971, 0.0159], ["O", 0.1526, 0.3742, 0.845], ["O", 0.5246, 0.2999, 0.5912], ["Ti", 0.5093, 0.6896, 0.5038], ["Ti", 0.9601, 0.1606, 0.5311], ["O", 0.7873, 0.625, 0.0514], ["O", 0.1068, 0.046, 0.3057], ["O", 0.4995, 0.1771, 0.1543], ["Ti", 0.6454, 0.5515, 0.1004], ["Ti", 0.3536, 0.2257, 0.2395], ["O", 0.3489, 0.6673, 0.5435], ["Ti", 0.6221, 0.9119, 0.702], ["O", 0.2402, 0.1629, 0.1448], ["O", 0.2916, 0.5667, 0.7558], ["Ti", 0.457, 0.7224, 0.2234], ["O", 0.4178, 0.8425, 0.1256], ["O", 0.7976, 0.9414, 0.3803], ["O", 0.7456, 0.965, 0.1529], ["O", 0.5092, 0.3128, 0.3304], ["Ti", 0.7166, 0.8453, 0.2588], ["Ti", 0.5053, 0.1382, 0.6714], ["O", 0.8982, 0.1692, 0.3869], ["O", 0.3692, 0.0478, 0.2873], ["O", 0.1665, 0.9229, 0.1102], ["O", 0.9385, 0.4834, 0.1423], ["O", 0.0605, 0.5944, 0.8377], ["Ti", 0.8814, 0.8835, 0.5193], ["O", 0.499, 0.0629, 0.5144], ["O", 0.4191, 0.0087, 0.9894], ["O", 0.369, 0.5145, 0.9522], ["Ti", 0.743, 0.7201, 0.9112], ["Ti", 0.015, 0.651, 0.4529], ["O", 0.0964, 0.6562, 0.6139], ["O", 0.7288, 0.2073, 0.2294], ["O", 0.6456, 0.0873, 0.7248], ["O", 0.2413, 0.9205, 0.8743], ["O", 0.4525, 0.7812, 0.3777], ["Ti", 0.1069, 0.0683, 0.1441], ["O", 0.596, 0.6149, 0.9455], ["Ti", 0.0981, 0.8661, 0.9452], ["Ti", 0.4622, 0.5985, 0.8442], ["O", 0.0026, 0.0003, 0.5392], ["Ti", 0.7903, 0.1911, 0.7783], ["O", 0.4247, 0.2049, 0.7948], ["Ti", 0.7287, 0.5411, 0.4102], ["O", 0.83, 0.6585, 0.7985], ["O", 0.8285, 0.8482, 0.9654], ["O", 0.2324, 0.7388, 0.0054], ["Ti", 0.3506, 0.0728, 0.8524], ["O", 0.5421, 0.8089, 0.6003], ["O", 0.1682, 0.4964, 0.0585], ["Ti", 0.6296, 0.4148, 0.6597], ["O", 0.6186, 0.7281, 0.1887], ["O", 0.3035, 0.2727, 0.3919], ["O", 0.9012, 0.7295, 0.5778], ["O", 0.9453, 0.2288, 0.8102], ["O", 0.8334, 0.173, 0.6219], ["O", 0.2136, 0.8322, 0.3078], ["O", 0.5167, 0.5124, 0.469], ["Ti", 0.1418, 0.9309, 0.4106], ["O", 0.7023, 0.3274, 0.7724], ["O", 0.6249, 0.3957, 0.066], ["Ti", 0.3516, 0.841, 0.964], ["O", 0.734, 0.4541, 0.5495], ["O", 0.6656, 0.6863, 0.4274], ["O", 0.4855, 0.5672, 0.158], ["Ti", 0.9796, 0.6945, 0.7349], ["O", 0.0198, 0.8151, 0.4228], ["O", 0.6445, 0.8296, 0.8294], ["Ti", 0.6177, 0.3147, 0.207], ["O", 0.075, 0.2762, 0.5344]]}, "structure_after_r2scan": {"lattice_angstrom": [[11.643, -0.251, -0.101], [-0.251, 10.995, -0.065], [-0.101, -0.065, 11.214]], "sites_fractional": [["Ti", 0.4676, 0.0104, 0.1528], ["O", 0.1905, 0.1517, 0.8369], ["Ti", 0.1697, 0.3601, 0.4455], ["Ti", 0.1722, 0.747, 0.1838], ["Ti", 0.9328, 0.6387, 0.1543], ["O", 0.9353, 0.0977, 0.1526], ["O", 0.6827, 0.4703, 0.2681], ["Ti", 0.4342, 0.3688, 0.4711], ["Ti", 0.2434, 0.5864, 0.5975], ["O", 0.538, 0.5322, 0.7222], ["Ti", 0.3347, 0.5165, 0.1177], ["O", 0.1071, 0.3473, 0.2944], ["O", 0.5723, 0.9378, 0.2353], ["O", 0.259, 0.9761, 0.5024], ["O", 0.0282, 0.7316, 0.0649], ["O", 0.3065, 0.6563, 0.2126], ["O", 0.4333, 0.7607, 0.852], ["Ti", 0.3913, 0.9539, 0.4274], ["O", 0.1333, 0.5244, 0.4604], ["O", 0.7952, 0.9091, 0.6382], ["O", 0.8898, 0.5545, 0.4006], ["Ti", 0.076, 0.3931, 0.1446], ["O", 0.3003, 0.4302, 0.5474], ["Ti", 0.1932, 0.5534, 0.8924], ["Ti", 0.0856, 0.2536, 0.8846], ["O", 0.844, 0.7416, 0.2437], ["Ti", 0.8286, 0.0919, 0.2687], ["O", 0.3871, 0.007, 0.7197], ["O", 0.0737, 0.2533, 0.0494], ["O", 0.7896, 0.0806, 0.9063], ["O", 0.0252, 0.0045, 0.9793], ["O", 0.0135, 0.8405, 0.797], ["O", 0.0626, 0.6518, 0.2693], ["O", 0.328, 0.3719, 0.1815], ["Ti", 0.8637, 0.9942, 0.0146], ["O", 0.1539, 0.3969, 0.8538], ["O", 0.5173, 0.2945, 0.5917], ["Ti", 0.5115, 0.6907, 0.5], ["Ti", 0.9564, 0.1654, 0.5338], ["O", 0.7882, 0.6073, 0.0544], ["O", 0.0994, 0.0488, 0.2989], ["O", 0.4922, 0.1813, 0.1503], ["Ti", 0.6415, 0.5494, 0.1017], ["Ti", 0.3549, 0.2215, 0.2431], ["O", 0.3543, 0.6825, 0.5448], ["Ti", 0.6563, 0.8999, 0.705], ["O", 0.2484, 0.149, 0.1397], ["O", 0.288, 0.5838, 0.7587], ["Ti", 0.4703, 0.7352, 0.2176], ["O", 0.4091, 0.8374, 0.1109], ["O", 0.799, 0.9438, 0.3821], ["O", 0.7686, 0.9592, 0.1533], ["O", 0.5022, 0.3108, 0.3325], ["Ti", 0.7263, 0.8383, 0.2568], ["Ti", 0.4924, 0.1236, 0.6712], ["O", 0.8989, 0.1824, 0.3886], ["O", 0.3763, 0.0395, 0.287], ["O", 0.1639, 0.912, 0.1106], ["O", 0.9459, 0.469, 0.1401], ["O", 0.0636, 0.6132, 0.8386], ["Ti", 0.8859, 0.879, 0.5117], ["O", 0.4856, 0.0499, 0.5111], ["O", 0.4101, 0.0118, 0.9792], ["O", 0.3689, 0.5216, 0.9565], ["Ti", 0.7533, 0.7086, 0.9137], ["Ti", 0.0166, 0.6455, 0.4505], ["O", 0.101, 0.6699, 0.611], ["O", 0.7218, 0.1999, 0.2306], ["O", 0.6278, 0.0671, 0.7228], ["O", 0.2267, 0.9208, 0.8738], ["O", 0.4582, 0.792, 0.3768], ["Ti", 0.1079, 0.0682, 0.1353], ["O", 0.5969, 0.6112, 0.9477], ["Ti", 0.0951, 0.8534, 0.9429], ["Ti", 0.4634, 0.6009, 0.8475], ["O", 0.0022, 0.0053, 0.5333], ["Ti", 0.7966, 0.1958, 0.7837], ["O", 0.4328, 0.2099, 0.8], ["Ti", 0.7328, 0.5454, 0.4107], ["O", 0.8343, 0.6502, 0.7966], ["O", 0.8458, 0.8356, 0.9738], ["O", 0.2279, 0.728, 0.9898], ["Ti", 0.3349, 0.0893, 0.848], ["O", 0.5621, 0.7989, 0.6109], ["O", 0.1723, 0.5098, 0.0701], ["Ti", 0.624, 0.41, 0.6651], ["O", 0.6262, 0.7238, 0.176], ["O", 0.3022, 0.2655, 0.3984], ["O", 0.9021, 0.7183, 0.5694], ["O", 0.939, 0.2548, 0.823], ["O", 0.8346, 0.1677, 0.6296], ["O", 0.2132, 0.8368, 0.318], ["O", 0.5071, 0.5186, 0.469], ["Ti", 0.1297, 0.9399, 0.4107], ["O", 0.6998, 0.3244, 0.7743], ["O", 0.613, 0.3878, 0.0698], ["Ti", 0.3453, 0.8439, 0.9504], ["O", 0.72, 0.4594, 0.5503], ["O", 0.667, 0.6926, 0.4189], ["O", 0.4853, 0.5686, 0.1675], ["Ti", 0.9775, 0.6987, 0.7284], ["O", 0.0138, 0.8153, 0.4169], ["O", 0.6612, 0.8222, 0.8403], ["Ti", 0.6117, 0.3072, 0.2105], ["O", 0.0793, 0.2746, 0.5467]]}, "run_times": ["r²SCAN and HSE06 on the channel's crystal in our DFT code (4 atoms): 11 s on 16 vCPUs (Intel Xeon).", "melt and quench of the insulator on the channel with PET-MAD, 10 runs (285 atoms): 638 to 1,809 s each on 16 vCPUs (AMD EPYC, Intel Xeon).", "r²SCAN relaxation of the stack in our DFT code, 10 runs (375 atoms): 425 to 1,626 s each on 16 vCPUs (AMD EPYC, Intel Xeon).", "melt, quench and vibrations of the glass with PET-MAD, on its energy's gradient, 6 runs (105 atoms): 2,261 to 3,244 s each on 4 vCPUs (Intel Xeon).", "r²SCAN relaxation of the glass in our DFT code, 6 runs (105 atoms): 160 to 539 s each on 16 vCPUs (AMD EPYC).", "levels of the glass in our DFT code, once with HSE06 and twice with dielectric-dependent PBE0, 6 runs (105 atoms): 272 to 1,364 s each on 16 vCPUs (AMD EPYC, Intel Xeon)."]}